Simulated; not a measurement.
{"formula": "Ti3V3Pt2", "space_group": "R32", "property": "altermagnetism and spin splitting", "method": {"name": "r²SCAN", "program": "dft", "known_error": "Its classing of a given order agreed with a second analysis for all 137 antiferromagnets in our tests, so it is as sure as the calculated order and structure."}, "notes": ["The values leave out spin–orbit coupling."], "caution": "The crystal's structure or ground state is in some doubt; see the notes after the results.", "structure": {"cell": {"a": 6.936, "c": 8.501}, "sites": [["Ti", "9d", 0.2516, 0, 0], ["V", "9e", 0.752, 0, 0.5], ["Pt", "6c", 0, 0, 0.25]], "relaxed_in": "r²SCAN", "starting_structure": "a calculated one from the Open Quantum Materials Database"}, "values": {"is_altermagnet": false, "largest_spin_moment_within_a_sphere_μB": 0.84}, "ground_state": {"method": "r²SCAN", "program": "dft", "energy_above_hull_meV_per_atom": 0, "magnetic_order": "antiferromagnetic"}, "notes_on_the_results": {"notes": ["In the calculated order, spins are parallel out to 3.01 Å, and opposed in all of the V–V pairs at 4.58 Å and in all at 4.60 Å. The real crystal's pattern can be another.", "It isn't an altermagnet, since a translation takes one spin's atoms to the other's, which makes the two spins' bands the same at every k-point. None of the orders that were searched is one.", "The remaining notes are on the crystal's structure and ground state.", "Only some starts reach its moments, and DFT often gives such a metal moments that the real one lacks, so this one's may not be real.", "In its magnetic order, a distortion strains the crystal by up to 0.4%, which is averaged out in the structure that is given."]}}